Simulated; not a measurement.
{"formula": "Li5CrI8", "space_group": "Cmmm", "property": "relaxed structure and formation energy", "method": {"name": "r²SCAN+U+rVV10 (U = 1 eV on Cr)", "program": "our DFT code", "known_error": "On oxides and halides with a U in our tests, it missed measured formation enthalpies by 0.03 eV per atom and volumes by 2% on average. Its competing phases and elements may have used any of our builds. Put on one zero, their energies agreed within 0.13 meV per atom in nine of ten, but about one magnetic run in fifty ended in another state."}, "notes": ["A learned potential took the relaxation's first steps, and DFT finished it. No distortion of lower symmetry was looked for, except any that an order of spins or orbitals brings, so the crystal may be unstable against one.", "The values with spin–orbit coupling rest on a further run, with no atom moved and the spins started along c. All the others leave it out. In our tests on six compounds, our DFT code and VASP differed by 0.01 eV per atom on average in the coupling's effect on the formation energy.", "The hull is built from a list of measured and predicted phases of these elements, in the same method. Most of those were relaxed by a learned potential and then loosely by DFT, which in a few left the potential's cell as it was.", "The energies of the metals with a U, and of O₂, F₂ and Cl₂, each have a shift that is fitted to measured formation enthalpies.", "A label such as Li1 counts that element's sites, in the structure's order.", "The formation energy is relative to bcc Li, Cr's fitted energy and solid I₂.", "Our list of phases has no other structure of this formula, so none was compared.", "In our tests on five chlorides and bromides, the gap in r²SCAN with a U was up to 1.5 eV too narrow.", "With spin–orbit coupling a gap in r²SCAN+U+rVV10 is usually too narrow, so it needn't be nearer the real one than the gap without.", "r²SCAN+U+rVV10 can choose the wrong magnetic order, or give one to a crystal that really has none."], "caution": "Some of these results are doubtful; see the notes after them.", "values": {"formation_energy_eV_per_atom": -1.132, "energy_above_hull_meV_per_atom": 5, "band_gap_eV": 1.42, "gap_is_direct": false, "least_direct_gap_eV": 1.58, "density_g_per_cm3": 4.48, "volume_Å3_per_atom": 29.15, "magnetic_order": "ferromagnetic", "kind_of_order_is_decided_in_this_method": false, "net_moment_μB_per_formula_unit": 3.0, "formation_energy_with_spin_orbit_eV_per_atom": -1.118, "band_gap_with_spin_orbit_eV": 1.1, "dimensions_of_bonding": 3, "is_polar": false, "nearest_neighbours_Å": {"Cr–I": 2.77, "Li–I": 2.88}, "neighbours": {"Li1": "6 I (4 at 2.98 and 2 at 3.01 Å) [LiI₆ octahedron, angles 83 to 97°]", "Li2": "6 I (2 at 2.88, 2 at 2.93 and 2 at 3.05 Å) [LiI₆ octahedron, angles 82 to 94°]", "Cr": "6 I at 2.77 Å [CrI₆ octahedron]", "I1": "5 Li (4 at 2.88 and 1 at 3.01 Å)", "I2": "1 Cr at 2.77 Å and 4 Li at 3.05 Å", "I3": "1 Cr at 2.77 Å and 3 Li (2 at 2.93 and 1 at 2.98 Å)"}, "shortest_distances_of_other_pairs_Å": {"Li–Li": 3.94}, "lowest_mixture_of_other_formulas": [{"formula": "LiI", "space_group": "Fm-3m", "share_of_atoms": 0.714, "formation_energy_eV_per_atom": -1.365, "structure_is_from": "the Materials Project"}, {"formula": "CrI3", "space_group": "P3_112", "share_of_atoms": 0.286, "formation_energy_eV_per_atom": -0.566, "structure_is_from": "the Materials Project"}], "energy_above_that_mixture_meV_per_atom": 5}, "structure": {"cell": {"a": 8.375, "b": 11.668, "c": 8.351}, "sites": [["Li", "2a", 0, 0, 0], ["Li", "8m", 0.25, 0.25, 0.2358], ["Cr", "2d", 0, 0, 0.5], ["I", "4i", 0, 0.258, 0], ["I", "4j", 0, 0.237, 0.5], ["I", "8o", 0.2353, 0, 0.267]], "relaxed_in": "r²SCAN+U+rVV10 (U = 1 eV on Cr)", "before_relaxation": {"source": "a calculated one, made by putting other elements into a structure from the Materials Project or the Crystallography Open Database and relaxing it with the learned potential PET-OMat", "space_group": "Cmmm", "cell": {"a": 8.505, "b": 11.877, "c": 8.443}, "sites": [["Li", "2a", 0, 0, 0], ["Li", "8m", 0.25, 0.25, 0.2351], ["Cr", "2d", 0, 0, 0.5], ["I", "4i", 0, 0.2557, 0], ["I", "4j", 0, 0.2326, 0.5], ["I", "8o", 0.2302, 0, 0.269]]}}, "notes_on_the_results": {"notes": ["Through its 6 I, Li1 shares edges with 8 Li and 2 Cr. Through its 6 I, Li2 shares edges with 6 Li and 2 Cr, and corners with 6 Li (Li–I–Li 169 to 176°). Through its 6 I, Cr shares edges with 10 Li.", "The relaxed crystal is itself among the listed phases, one built by analogy with a form of Li₅CrCl₈.", "The magnetic order is undecided, since the lowest states are too close to rank with confidence.", "The gap depends on the order: in r²SCAN+U+rVV10 and on the same k-points, another state, with opposed spins and no net moment, has a gap that is 0.11 eV wider.", "Occupations of the d shells' natural orbitals, out of 1 for each spin, with U = 1 eV on Cr: Cr, majority 0.99 × 3, 0.52 × 2 and minority 0.24 × 2, 0.06, 0.05 × 2.", "The band gap is indirect, from Γ to the zone-boundary point k = (0.5, 0.5, 0.5). Both edges of the gap belong to the majority spin. The least direct gap within one spin lies at a point near k = (0.12, 0.25, 0.04). Here k is in the reciprocal axes of the conventional cell."]}, "run_times": {"relaxation_and_ground_state": ["Our DFT code, r²SCAN+U+rVV10 single point, 8 runs (spin-polarised): from 13 s (14 atoms, 24 k-points, light settings) to 25 s (28 atoms, 8 k-points, light settings) on 4 vCPUs (Intel Xeon), summing to 2.2 min.", "Our DFT code, r²SCAN+U+rVV10 single point, 8 runs (spin-polarised): from 11 s (28 atoms, 12 k-points, light settings) to 2.1 min (56 atoms, 48 k-points) on 16 vCPUs (Intel Xeon), summing to 4.6 min.", "Our DFT code, r²SCAN+U+rVV10 relaxation (14 atoms, 36 k-points, spin-polarised, 5 steps): 20 s on 16 vCPUs (Intel Xeon).", "Our DFT code, r²SCAN+U+rVV10 single point with band energies, 3 runs (14 atoms, spin-polarised): from 12 s (16 k-points, bands at 13 k-points) to 53 s (192 k-points, bands at 41 k-points) on 16 vCPUs (Intel Xeon), summing to 88 s.", "Our DFT code, r²SCAN+U+rVV10+SOC single point with band energies, 2 runs (14 atoms, 16 k-points): 28 s (bands at 13 k-points) and 33 s (with a search for the band edges over many further k-points) on 16 vCPUs (Intel Xeon).", "Together these used 2.1 vCPU-hours."]}}